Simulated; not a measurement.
{"formula": "Zr2Ru3Bi2", "space_group": "R3m", "property": "electric field gradients and quadrupole couplings", "method": {"name": "r²SCAN", "program": "dft", "known_error": "In our tests on 74 crystals, 83 quadrupole couplings of various elements lay typically 10% from the measured ones, and within 25% four times in five, though small ones can be far off."}, "notes": ["The gradients are for atoms at rest. Vzz is the tensor's principal value of largest size. A coupling is the size of eQVzz/h, for the isotope's tabulated quadrupole moment Q (Stone, IAEA, INDC(NDS)-0833, 2021, and for Bi arXiv:2503.19488). A site's number counts its element's sites in the structure's order. The gradients are calculated with harder PAW data than usual, which can change the gradients at elements other than Bi by about a tenth.", "Spin–orbit coupling is left out, which can move the gradients at and beside Bi. In our tests it moved some heavy elements' by next to nothing, and Bi's in Bi₂Se₃ by over half.", "The remaining notes are on the crystal's structure and ground state.", "Without spin–orbit coupling, the gap in r²SCAN of a compound of Pb, Bi or Po can be far wider than the real one, as it is in PbTe and Bi₂Te₃."], "structure": {"cell": {"a": 4.583, "c": 22.302}, "sites": [["Zr", "3a", 0, 0, 0], ["Zr", "3a", 0, 0, 0.4941], ["Ru", "3a", 0, 0, 0.1258], ["Ru", "3a", 0, 0, 0.619], ["Ru", "3a", 0, 0, 0.8737], ["Bi", "3a", 0, 0, 0.253], ["Bi", "3a", 0, 0, 0.7439]], "relaxed_in": "r²SCAN", "starting_structure": "a calculated one from the Open Quantum Materials Database"}, "values": {"sites": {"Zr1": {"Vzz_1e21_V_per_m2": -9.83, "asymmetry": 0.0, "isotope": "91Zr", "quadrupole_coupling_size_MHz": 41.8, "highest_NQR_line_MHz": 12.6}, "Zr2": {"Vzz_1e21_V_per_m2": 8.44, "asymmetry": 0.0, "isotope": "91Zr", "quadrupole_coupling_size_MHz": 35.9, "highest_NQR_line_MHz": 10.8}, "Ru1": {"Vzz_1e21_V_per_m2": 4.44, "asymmetry": 0.0, "isotope": "101Ru", "quadrupole_coupling_size_MHz": 49.4, "highest_NQR_line_MHz": 14.8}, "Ru2": {"Vzz_1e21_V_per_m2": -2.26, "asymmetry": 0.0, "isotope": "101Ru", "quadrupole_coupling_size_MHz": 25.1, "highest_NQR_line_MHz": 7.53}, "Ru3": {"Vzz_1e21_V_per_m2": -0.72, "asymmetry": 0.0, "isotope": "101Ru", "quadrupole_coupling_size_MHz": 8.04, "highest_NQR_line_MHz": 2.41}, "Bi1": {"Vzz_1e21_V_per_m2": 16.3, "asymmetry": 0.0, "Vzz_axis": "along c (towards a neighbouring Ru)", "isotope": "209Bi", "quadrupole_coupling_size_MHz": 167, "highest_NQR_line_MHz": 27.8}, "Bi2": {"Vzz_1e21_V_per_m2": -4.37, "asymmetry": 0.0, "Vzz_axis": "along c (towards a neighbouring Ru)", "isotope": "209Bi", "quadrupole_coupling_size_MHz": 44.6, "highest_NQR_line_MHz": 7.44}}}, "ground_state": {"method": "r²SCAN", "program": "dft", "energy_above_hull_meV_per_atom": 31, "magnetic_order": "none"}, "notes_on_the_results": {"notes": ["By Löwdin's projections, Bi1's p orbital along the axis of Vzz holds 1.09 electrons, and the two across it 1.13 each on average; Bi2's p orbital along the axis of Vzz holds 1.16 electrons, and the two across it 1.16 each on average. These counts move charge from anions to cations, so they compare only between sites with like neighbours, and to about 0.03 electron. In our tests an imbalance of under 0.2 electron followed the gradient poorly."]}, "run_times": {"this_property": ["r²SCAN single point with electric field gradients (7 atoms, 256 k-points, 800 eV cutoff): 31 s on 4 vCPUs (AMD EPYC).", "r²SCAN single point (7 atoms, 256 k-points): 18 s on 4 vCPUs (AMD EPYC).", "Together these used 3.3 vCPU-minutes."]}}